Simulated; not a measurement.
{"property": "local vibrational modes of a defect", "host": "bulk 2H-MoS₂", "formula": "MoS2", "defect": "O on a site of S paired with Ti on a site of Mo", "symbol": "O_S–Ti_Mo", "charge": "-1", "space_group_of_the_host": "P6_3/mmc", "series": ["Local modes of O on a site of S paired with another defect, in bulk 2H-MoS₂", "Local modes of O_S–Ti_Mo in bulk 2H-MoS₂, by charge", "Local modes of O_S–Ti_Mo(-1) across hosts"], "method": "Every value is calculated by DFT, and not measured, in the plane-wave PAW program VASP 6.6.1, and is in the meta-GGA r²SCAN unless it's under another method's name. The cell has 72 sites, on the measured lattice (Physical Review B 65, 0921051, 2002), with one mean-value k-point, a cutoff of 500 eV and the PAW files Mo_sv_GW, O_GW_new, S_GW and Ti_sv_GW. Its charge has a uniform background, and its forces no correction for that. Each run began with a rough one in PBEsol, from neutral atoms, whose mismatch in charge can set off a BRMIX warning there. The form and spin that it starts from were the lowest at this charge in HSE06, in a search of many sites, shapes and spins in our DFT code, on an earlier build, in which this charge is stable for some Fermi levels. That leaves out states whose carrier spreads into the host's bands. Such a search misses a lower form in about 4% of cases. r²SCAN relaxed that start, and moved the light atom (O#1) by ±0.02 Å along three axes. The other force constants began as the perfect supercell's in r²SCAN, with guessed springs for new bonds. Those that a local mode needs were then calculated, by further moves along it, until at least 95% of it lay along calculated moves. That analysis is by our own code. To compare methods, the screened hybrid HSE06 and the GGAs PBEsol and RPBE were each set to relax the defect in that cell, and to move it there along the highest of those modes, up to three (only the highest of a degenerate set), allowing for a small change in their shape. All keep that one lattice. Each method's own would change its values. There is no dispersion term, spin–orbit coupling, temperature or zero-point expansion of the lattice.", "lab_check": "For modes of heavier atoms, r²SCAN passed a check against 45 measured lines in semiconductors, with none in an oxide. It found no mode for one. Its harmonic values of the rest were 2.0% off on average and 9% at worst, and its changes between defects in one host were 8% off, with the right sign in 269 of the 270 that were over 3%. HSE06 was about 2% off, and PBEsol and RPBE 3 to 4% too low. Over both H and heavier atoms, 45 isotope shifts were 4.6% off. Most of the measured lines were read in abstracts, reviews and tables, and no mode in a gap of the host's bands was among them.", "known_error": "In 95 defects in oxides, nitrides and other crystals with wide gaps, a cell of about twice this size changed local modes by 0.5% on average and 2.6% at most, but for one that relaxed otherwise. A 2×2×2 k-mesh changed those of about 120 defects by 0.2% on average and 3% at most. Harder PAW files at 950 eV changed 115 defects' modes by 0.5% on average and 7% at most. Moving every atom changed three defects' by at most 0.2%. A mode near a band's edge can count as local in one cell and not in another, and one can be missed if it's weakly localised, above all in a gap, or if it lies mostly on a displaced neighbour. Under 1,000 cm⁻¹ HSE06's values, which come from its forces, are now and then rough. ", "definitions": "A local mode here lies outside the perfect crystal's phonon bands (over 1% above their top, or in a gap and 2.5% clear of them), and has at least 30% of its kinetic energy on the light atoms and their neighbours. The defect's other atoms may have modes of their own, which are given apart, and only where they were calculated and lie over 2% above the bands. The point group is that of the atoms within about 3 Å of the defect, to 0.05 Å. Modes that it makes degenerate are given as one, at their mean, since the cell's shape and its k-points can split them, and can lower the point group too. Wavenumbers are harmonic unless they're called anharmonic, and are for each element's commonest isotope. Whether a mode shows in infrared absorption or Raman scattering isn't calculated. A light atom's force constants and own wavenumbers are with every other atom held, along its three principal axes, and aren't lines of a spectrum. Its quartiles are those of the wavenumbers among which its kinetic energy along that axis is shared once all atoms move. Inside the host's bands these are rough, since they rest mostly on the perfect crystal's force constants, and are no sharp lines. A small v is a vacancy.", "structure_in_r²SCAN": {"shape": "One Ti lies on a 6-fold site of Mo, with 1 O at 2.00 Å, 5 S at 2.42 Å and 2 Mo at 3.03 Å. One O lies 0.54 Å from a 3-fold site of S, with 1 Ti at 2.00 Å and 2 Mo at 2.05 Å. Those two atoms are 2.00 Å apart.", "point_group": "Cs", "atoms_Å": {"O#1": "0.000 0.000 0.000", "Ti#2": "-0.001 -1.725 1.008", "Mo#3": "1.517 0.891 1.048", "Mo#4": "-1.518 0.892 1.047", "S#5": "0.000 0.013 2.698"}, "largest_force_left_eV/Å": 0.005}, "electrons_in_r²SCAN": {"net_spin_μB": 1, "moments_in_the_atoms'_spheres_μB": {"Ti#2": 0.07, "Mo#3": 0.06, "Mo#4": 0.06}, "least_gap_within_one_spin_at_the_k_point_eV": 0.51, "energies_of_other_net_spins_above_it_unrelaxed_eV": {"3 μB": 1.49}}, "top_of_the_host's_phonon_bands_in_r²SCAN": "476 cm⁻¹, from the force constants of a perfect cell of 120 sites. Those lack the long-range field of the longest longitudinal optical waves, which may lie higher, or in a gap. Without that field a gap among the optical bands can also close, and a mode in it then isn't listed.", "local_modes": [{"r²SCAN_wavenumber_cm⁻¹": 556, "degeneracy": 1, "lies": "17% above the host's phonon bands", "shares_of_its_kinetic_energy": {"O#1": 0.82, "S#5": 0.05, "Mo#3": 0.04, "Mo#4": 0.04, "Ti#2": 0.03}, "moves_for_a_longest_of_1": {"O#1": "0.00 -0.20 -0.98", "Ti#2": "0.00 -0.08 0.08", "Mo#3": "0.04 0.04 0.06", "Mo#4": "-0.04 0.04 0.06", "S#5": "0.00 -0.01 0.17"}, "changes_of_bonds_with_those_moves": {"O#1–Ti#2": 0.44, "O#1–Mo#3": 0.67, "O#1–Mo#4": 0.67}, "direction_of_O#1's_move": "11° from the c axis", "isotopes_in_r²SCAN": [{"change": "¹⁸O in place of ¹⁶O at O#1", "wavenumber_cm⁻¹": 530, "shift_cm⁻¹": -25.7}], "by_method_cm⁻¹": {"r²SCAN": 556, "HSE06": 563, "PBEsol": 543, "RPBE": 533}, "methods'_range_as_%_of_their_mean": 5.4}, {"r²SCAN_wavenumber_cm⁻¹": 492, "degeneracy": 1, "lies": "3% above the host's phonon bands, but so near them that the longest longitudinal optical waves, which the cell lacks, may reach it", "shares_of_its_kinetic_energy": {"O#1": 0.86, "Mo#4": 0.04, "Mo#3": 0.04, "Ti#2": 0.02}, "moves_for_a_longest_of_1": {"O#1": "-1.00 -0.01 0.00", "Ti#2": "0.10 0.00 0.00", "Mo#3": "0.09 0.01 0.03", "Mo#4": "0.09 -0.01 -0.03", "S#5": "-0.07 0.00 0.00"}, "changes_of_bonds_with_those_moves": {"O#1–Mo#3": 0.83, "O#1–Mo#4": -0.82}, "direction_of_O#1's_move": "90° from the c axis", "isotopes_in_r²SCAN": [{"change": "¹⁸O in place of ¹⁶O at O#1", "no_value": "It then mixes with other modes, or no longer counts as local."}], "by_method_cm⁻¹": {"r²SCAN": 492, "HSE06": 498, "PBEsol": 489, "RPBE": 475}, "methods'_range_as_%_of_their_mean": 4.7}, {"r²SCAN_wavenumber_cm⁻¹": 267, "degeneracy": 1, "lies": "in the gap between the host's phonon bands, from 241 to 287 cm⁻¹", "motion": "It's mostly a motion of other atoms, with under a tenth of its kinetic energy on O#1.", "shares_of_its_kinetic_energy": {"Mo#3": 0.17, "Mo#4": 0.17, "Ti#2": 0.15, "S#5": 0.12}, "moves_for_a_longest_of_1": {"O#1": "0.00 -0.04 0.43", "Ti#2": "-0.01 -0.92 0.04", "Mo#3": "0.58 0.36 0.02", "Mo#4": "-0.58 0.35 0.02", "S#5": "0.00 -0.66 -0.75"}, "changes_of_bonds_with_those_moves": {"O#1–Ti#2": 0.57, "O#1–Mo#3": 0.4, "O#1–Mo#4": 0.4}, "by_method_cm⁻¹": {"r²SCAN": 267, "HSE06": 270, "PBEsol": 259, "RPBE": 258}, "methods'_range_as_%_of_their_mean": 4.6}], "light_atoms_in_r²SCAN": [{"atom": "O#1", "neighbours_Å": {"Ti#2": 1.998, "Mo#3": 2.048, "Mo#4": 2.049}, "principal_axes": [{"axis": "0.00 0.27 0.96", "force_constant_eV/Å²": 15.9, "own_wavenumber_cm⁻¹": 520, "quartiles_cm⁻¹": [560, 560, 560]}, {"axis": "1.00 0.01 0.00", "force_constant_eV/Å²": 12.9, "own_wavenumber_cm⁻¹": 468, "quartiles_cm⁻¹": [490, 490, 490]}, {"axis": "-0.01 0.96 -0.27", "force_constant_eV/Å²": 11.8, "own_wavenumber_cm⁻¹": 447, "quartiles_cm⁻¹": [480, 480, 480]}]}], "bonds_by_method_Å": {"O#1–Ti#2": {"r²SCAN": 1.998, "HSE06": 1.979, "PBEsol": 2.004, "RPBE": 2.022}}, "host_crystal": {"primitive_cell_Å": ["3.1690 0.0000 0.0000", "-1.5845 2.7444 0.0000", "0.0000 0.0000 12.3240"], "supercell_matrices": {"72 sites": [[2, 4, 0], [2, -2, 0], [-1, 0, -1]]}}, "run_times": ["r²SCAN relaxation, force constants and local modes, in VASP, in the small cell (72 atoms): 8,353 s on 16 vCPUs (Intel Xeon).", "HSE06 relaxation and displacements, in VASP, in the small cell (72 atoms): 12,444 s on 32 vCPUs (AMD EPYC).", "PBEsol relaxation and displacements, in VASP, in the small cell (72 atoms): 2,148 s on 16 vCPUs (AMD EPYC).", "RPBE relaxation and displacements, in VASP, in the small cell (72 atoms): 1,700 s on 16 vCPUs (Intel Xeon).", "r²SCAN single point at another spin, in VASP, in the small cell (72 atoms): 345 s on 16 vCPUs (Intel Xeon)."]}